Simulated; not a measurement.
{"formula": "CaYPtCu", "space_group": "Amm2", "property": "relaxed structure and formation energy", "method": {"name": "r²SCAN", "program": "our DFT code", "known_error": "On alloys and other crystals with few anions or none in our tests, it missed measured formation enthalpies by 0.05 eV per atom and volumes by 1.5% on average. Its competing phases and elements may have used any of our builds. Put on one zero, their energies agreed within 0.13 meV per atom in nine of ten, but about one magnetic run in fifty ended in another state."}, "notes": ["A learned potential took the relaxation's first steps, and DFT finished it. No distortion of lower symmetry was looked for, except any that an order of spins or orbitals brings, so the crystal may be unstable against one.", "The values with spin–orbit coupling rest on a further run, with no atom moved. All the others leave it out. In our tests on six compounds, our DFT code and VASP differed by 0.01 eV per atom on average in the coupling's effect on the formation energy.", "The hull is built from a list of measured and predicted phases of these elements, in the same method. Most of those were relaxed by a learned potential and then loosely by DFT, which in a few left the potential's cell as it was.", "In our tests the cohesive energies of 22 transition metals missed by 0.4 eV per atom on average, and a compound carries its elements' errors in proportion.", "The states at the Fermi level are averaged over about 0.1 eV.", "The formation energy is relative to fcc Ca, hcp Y (ferromagnetic in r²SCAN, unlike the real metal; the moments lower that metal by about 40 meV per Y atom), fcc Pt and fcc Cu.", "Our list of phases has no other structure of this formula, so none was compared."], "values": {"formation_energy_eV_per_atom": -0.706, "energy_above_hull_meV_per_atom": 44, "cohesive_energy_eV_per_atom": 4.65, "band_gap_eV": 0.0, "states_at_fermi_level_per_eV_per_atom": 0.69, "unenhanced_sommerfeld_coefficient_mJ_per_K2_per_mol_of_atoms": 1.62, "density_g_per_cm3": 7.17, "volume_Å3_per_atom": 22.44, "magnetic_order": "none", "formation_energy_with_spin_orbit_eV_per_atom": -0.689, "band_gap_with_spin_orbit_eV": 0.0, "states_at_fermi_level_with_spin_orbit_per_eV_per_atom": 0.66, "dimensions_of_bonding": 3, "is_polar": true, "nearest_neighbours_Å": {"Pt–Cu": 2.62, "Y–Pt": 2.96, "Ca–Cu": 3.0}, "neighbours": {"Ca": "4 Cu at 3.00 Å, 3 Pt (1 at 3.04 and 2 at 3.08 Å) and 6 Y (2 at 3.70 and 4 at 3.73 Å)", "Y": "4 Pt at 2.96 Å, 3 Cu (2 at 2.96 and 1 at 3.19 Å) and 6 Ca (2 at 3.70 and 4 at 3.73 Å)", "Pt": "2 Cu at 2.62 Å (107° apart), 4 Y at 2.96 Å and 3 Ca (1 at 3.04 and 2 at 3.08 Å)", "Cu": "2 Pt at 2.62 Å (107° apart), 3 Y (2 at 2.96 and 1 at 3.19 Å) and 4 Ca at 3.00 Å"}, "shortest_distances_of_other_pairs_Å": {"Ca–Ca": 3.93, "Y–Y": 3.93, "Pt–Pt": 3.93, "Cu–Cu": 3.93}, "lowest_mixture_of_other_formulas": [{"formula": "Ca7Pt3", "space_group": "Pnma", "share_of_atoms": 0.357, "formation_energy_eV_per_atom": -0.769, "structure_is_by_analogy": true}, {"formula": "Y4Pt3Cu", "space_group": "Pm", "share_of_atoms": 0.286, "formation_energy_eV_per_atom": -1.098, "structure_is_by_analogy": true}, {"formula": "YCu5", "space_group": "P6/mmm", "share_of_atoms": 0.214, "formation_energy_eV_per_atom": -0.194, "structure_is_from": "the Materials Project"}, {"formula": "Y2PtCu", "space_group": "P2_1/m", "share_of_atoms": 0.143, "formation_energy_eV_per_atom": -0.838, "structure_is_from": "Alexandria"}], "energy_above_that_mixture_meV_per_atom": 44}, "structure": {"cell": {"a": 4.223, "b": 3.927, "c": 10.823}, "sites": [["Ca", "2a", 0, 0, 0], ["Y", "2b", 0.5, 0, 0.2808], ["Pt", "2a", 0, 0, 0.7192], ["Cu", "2b", 0.5, 0, 0.5758]], "relaxed_in": "r²SCAN", "before_relaxation": {"source": "a calculated one from the Alexandria database", "space_group": "Amm2", "cell": {"a": 4.28, "b": 3.919, "c": 10.887}, "sites": [["Ca", "2a", 0, 0, 0], ["Y", "2b", 0.5, 0, 0.2807], ["Pt", "2a", 0, 0, 0.7202], ["Cu", "2b", 0.5, 0, 0.5742]]}}, "notes_on_the_results": {"notes": ["No lower state came from starting with parallel or opposed spins."]}, "run_times": {"relaxation_and_ground_state": ["The learned potential PET-MAD, first guess at the structure, which DFT may not use (4 atoms): 13 s on 4 vCPUs (Intel Xeon).", "Our DFT code, r²SCAN single point, 11 runs: from 8 s (4 atoms, 400 k-points, light settings) to 33 s (8 atoms, 200 k-points, spin-polarised, light settings) on 4 vCPUs (AMD EPYC), summing to 2.9 min.", "Our DFT code, r²SCAN single point (8 atoms, 270 k-points, spin-polarised, light settings): 14 s on 16 vCPUs (AMD EPYC).", "Our DFT code, r²SCAN relaxation (4 atoms, 400 k-points, 5 steps): 17 s on 4 vCPUs (AMD EPYC).", "Our DFT code, r²SCAN relaxation (4 atoms, 2,352 k-points, 5 steps): 22 s on 16 vCPUs (AMD EPYC).", "Our DFT code, r²SCAN single point with band energies (4 atoms, 480 k-points, bands at 418 k-points): 16 s on 4 vCPUs (AMD EPYC).", "Our DFT code, r²SCAN single point with density of states (4 atoms, 1,890 k-points): 29 s on 4 vCPUs (AMD EPYC).", "Our DFT code, r²SCAN+SOC single point with density of states (4 atoms, 1,890 k-points): 32 s on 16 vCPUs (AMD EPYC).", "Together these used 35 vCPU-minutes."]}}